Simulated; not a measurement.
{"series": "Core levels after a step on hydroxylated α-Al₂O₃(0001), with 15.3 bridging OH per nm²: first HfL₄ binds at O–H and loses L as HL; and in this step the grafted group loses L as HL to another O–H", "what_changes": "the ligand L", "about": "These values are gathered from the members' own records, and the series may have further members that aren't given here. A pair of members is compared in the methods that have both. The methods disagree on it if two put it in opposite orders, each by more than any stated margin, and it's otherwise too close to tell if one is within that margin. Signs are counted likewise. A percentage is null where the mean size is within the margin. Agreement between methods doesn't show that they're right.", "quantities": [{"quantity": "Hf 4f7/2 binding energy from the clean face's vacuum level, in eV", "methods_and_checks": ["Plane-wave PAW DFT in VASP 6.6.1, as the difference of total energies with and without a core hole, corrected on a surface for the hole's periodic images. Each functional takes the same structure, which r²SCAN+rVV10 in our DFT code relaxed, mostly from a learned potential's proposal. Each element's binding energies are tied to one measured line, so the functionals' agreement on their size shows little, and it's their changes between members that test them. The runs have a frozen core, and on our test molecules r²SCAN's 2p shifts of Al, Si, P and S were on average 6 to 7% larger than all-electron PySCF's, by up to 0.6 eV, and some metals' were off by as large a share or more. A small shift whose initial- and final-state parts nearly cancel can be off by a larger one. A member with unlike atoms of an element gives the sort that its note names. Unless the quantity names an element, that atom can be of another element from one member to the next, as the one that binds comes first. Outside metals each face has its own zero, its vacuum level, so a change of binding energy between faces includes that of their potentials, and spectra wouldn't show it as it stands. Members can differ in their site and coverage, and their own records have the known errors."], "members": [{"member": "Cl", "note": "4f7/2 of Hf in Cl2Hf, bonded to 2 Cl, and to 3 O of the surface; its sort is unchecked against measurements", "r²SCAN": 20.7, "HSE06": 20.68, "PBEsol": 20.32}, {"member": "NEtMe", "note": "4f7/2 of Hf in C6H16HfN2, bonded to 2 N, and to 3 O of the surface; its sort is unchecked against measurements", "r²SCAN": 19.74, "HSE06": 19.72, "PBEsol": 19.42}], "agreement": {"margin": 0.1, "all methods": {"on_each_member's_sign": {"agree": 2, "disagree": 0}, "on_each_pair's_order": {"agree": 1, "disagree": 0}}, "HSE06 against r²SCAN": {"on_each_member's_sign": {"agree": 2, "disagree": 0}, "on_each_pair's_order": {"agree": 1, "disagree": 0}, "mean_difference": -0.02, "mean_absolute_difference_as_percent_of_the_mean_size": 0.1, "mean_absolute_difference_in_changes_between_members_as_percent_of_their_mean_size": 0.0}, "PBEsol against r²SCAN": {"on_each_member's_sign": {"agree": 2, "disagree": 0}, "on_each_pair's_order": {"agree": 1, "disagree": 0}, "mean_difference": -0.35, "mean_absolute_difference_as_percent_of_the_mean_size": 1.7, "mean_absolute_difference_in_changes_between_members_as_percent_of_their_mean_size": 6.3}}}, {"quantity": "shift from the substrate's own line, of a surface atom that the species has changed, in eV", "methods_and_checks": ["Plane-wave PAW DFT in VASP 6.6.1, as the difference of total energies with and without a core hole, corrected on a surface for the hole's periodic images. Each functional takes the same structure, which r²SCAN+rVV10 in our DFT code relaxed, mostly from a learned potential's proposal. Each element's binding energies are tied to one measured line, so the functionals' agreement on their size shows little, and it's their changes between members that test them. The runs have a frozen core, and on our test molecules r²SCAN's 2p shifts of Al, Si, P and S were on average 6 to 7% larger than all-electron PySCF's, by up to 0.6 eV, and some metals' were off by as large a share or more. A small shift whose initial- and final-state parts nearly cancel can be off by a larger one. A member with unlike atoms of an element gives the sort that its note names. Unless the quantity names an element, that atom can be of another element from one member to the next, as the one that binds comes first. Outside metals each face has its own zero, its vacuum level, so a change of binding energy between faces includes that of their potentials, and spectra wouldn't show it as it stands. Members can differ in their site and coverage, and their own records have the known errors."], "members": [{"member": "Cl", "note": "1s of surface O bonded to 2 Al, and to Hf of the species; the mean of 1 at 0.01 and 1 at 0.35 in r²SCAN; its sort is unchecked against measurements", "r²SCAN": 0.18, "HSE06": 0.2, "PBEsol": 0.19}, {"member": "NEtMe", "note": "1s of surface O bonded to 2 Al, and to Hf of the species; its sort is unchecked against measurements", "r²SCAN": -0.14, "HSE06": -0.11, "PBEsol": -0.12}], "agreement": {"margin": 0.1, "all methods": {"on_each_member's_sign": {"agree": 2, "disagree": 0}, "on_each_pair's_order": {"agree": 1, "disagree": 0}}, "HSE06 against r²SCAN": {"on_each_member's_sign": {"agree": 2, "disagree": 0}, "on_each_pair's_order": {"agree": 1, "disagree": 0}, "mean_difference": 0.025, "mean_absolute_difference_as_percent_of_the_mean_size": 15.6, "mean_absolute_difference_in_changes_between_members_as_percent_of_their_mean_size": 3.1}, "PBEsol against r²SCAN": {"on_each_member's_sign": {"agree": 2, "disagree": 0}, "on_each_pair's_order": {"agree": 1, "disagree": 0}, "mean_difference": 0.015, "mean_absolute_difference_as_percent_of_the_mean_size": 9.4, "mean_absolute_difference_in_changes_between_members_as_percent_of_their_mean_size": 3.1}}}]}